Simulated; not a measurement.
{"formula": "In3AlAs4", "space_group": "P-43m", "property": "a dopant's or impurity's charge states, levels and formation energy", "of": {"defect": "Ga on Al's site"}, "series": ["Guests on Al's site in In3AlAs4 (P-43m)", "Ga on Al's site in different crystals"], "results": {"r²SCAN+rVV10": {"method": {"name": "r²SCAN+rVV10 supercell at one k-point, searched from several starting structures in PBEsol, corrected for its size, and set against HSE06's band edges, with the energies of the states that are stable or nearly so from a larger supercell of 96 atoms at four k-points", "program": "VASP 6.6.1 for the supercells and the alignment of the band edges, and our DFT code for the host's permittivities, gap in HSE06 and competing phases, with our own scripts for the search, the relaxations and the size correction", "known_error": "As it's run here, against 16 measured levels of s and p elements on a site (12 in Si or Ge), this method was 0.09 eV off on average, or 7% of the gap (34% at worst), where guessing mid-gap is 31% off. That passed our mark. It gave no value for 2 more. The tests of the method as it's run here weren't blind: the calculation, and our rules for which values count, were refined after results on those cases had been seen, though nothing was fitted to them. Formation energies were checked only for 8 interstitial 3d metals in Si, and were 0.43 eV (16%) from measured ones on average, and mostly too low.", "formation_energies": "They are VASP's, all shifted by under 0.01 eV, which is our DFT code's difference from it on single points at a charge of 0, each with its own elements. That is because VASP's PAW files here are lighter."}, "values": {"host_band_gap_in_HSE06_eV": 1.04, "stable_charges": [0], "transition_levels": [], "formation_energy_with_fermi_level_at_valence_band_top_eV": {"0": 0.06}, "formation_energy_with_fermi_level_in_mid_gap_eV": 0.06, "growth_for_these_energies": {"favours_the_defect": "most", "chemical_potentials_from_elements_at_0_K_eV": {"Ga": -0.16, "Al": -0.49}, "in_equilibrium_with": ["the phases into which the crystal would decompose, in its place", "solid GaAs from the Materials Project", "solid AlAs from the Materials Project"]}}, "bader_charges": {"method": "Bader's partition of r²SCAN+rVV10's density in our DFT code, on VASP's structures and spins, in units of e. They are usually much smaller than formal charges.", "by_the_cell's_charge": {"0": {"guest": 0.78, "atom_that_it_replaces": 2.08, "nearest_neighbours": [{"element": "As", "count": 4, "mean_charge": -0.82, "in_the_perfect_crystal": -1.15}]}}}, "second_code": {"method": "Our DFT code repeated the stable states in r²SCAN+rVV10 as single points on VASP's structures and spins, with its own PAW files and its own energies of the elements. It then searched each for a lower electronic state, with the spin free and the atoms held. The structures, the band edges, any change in a larger supercell and any hydrogen-like estimate are taken from the first calculation, so those aren't checked.", "formation_energy_from_the_elements_in_mid_gap": {"VASP_eV": 0.39, "dft_eV": 0.39, "difference_as_percent": -0.5}, "search_by_charge": {"0": "It found no state more than 0.05 eV lower."}}}, "HSE06": {"method": {"name": "HSE06 supercell at one k-point, with the atoms relaxed from where r²SCAN+rVV10 left them after a search in PBEsol, and corrected for its size, with r²SCAN+rVV10's changes of energy in a larger supercell of 96 atoms at four k-points", "program": "Our DFT code, after the semilocal runs in VASP 6.6.1, with our own scripts for the search, the relaxations and the size correction", "known_error": "As it's run here, against 18 measured levels of s and p elements on a site (13 in Si or Ge), this method was 0.08 eV off on average, or 9% of the gap (36% at worst), and mostly too high, where guessing mid-gap is 32% off. That passed our mark. The tests of the method as it's run here weren't blind: the calculation, and our rules for which values count, were refined after results on those cases had been seen, though nothing was fitted to them."}, "values": {"host_band_gap_eV": 1.04, "stable_charges": [0], "transition_levels": []}}, "DD-RSH-CAM": {"method": {"name": "DD-RSH-CAM supercell at one k-point, with the atoms relaxed from where r²SCAN+rVV10 left them after a search in PBEsol, and corrected for its size, with r²SCAN+rVV10's changes of energy in a larger supercell of 96 atoms at four k-points", "program": "Our DFT code, after the semilocal runs in VASP 6.6.1, with our own scripts for the search, the relaxations and the size correction", "known_error": "As it's run here, against 16 measured levels of s and p elements on a site (13 in Si or Ge), this method was 0.10 eV off on average, or 10% of the gap (42% at worst), and mostly too high, where guessing mid-gap is 31% off. That passed our mark. It gave no value for 2 more. The tests of the method as it's run here weren't blind: the calculation, and our rules for which values count, were refined after results on those cases had been seen, though nothing was fitted to them."}, "values": {"host_band_gap_eV": 1.15, "stable_charges": [0], "transition_levels": []}}}, "agreement": "The functionals r²SCAN+rVV10, HSE06 and DD-RSH-CAM agree that this defect stays neutral, with no donor or acceptor level. These results aren't independent: the hybrids start from r²SCAN+rVV10's structures and spins, or from each other's, and try no other charge, and r²SCAN+rVV10 takes HSE06's band edges.", "formation_energy_from_the_elements_in_mid_gap": {"about": "The guest comes from its element at 0 K, and any atom that it replaces returns to its own, so no compound limits their chemical potentials. The Fermi level is in the middle of HSE06's gap, and each method has its own lowest charge there. The elements have r²SCAN's structures and magnetic orders in each method, but for weak moments and moves worth under 0.05 eV, and any change that r²SCAN found in a larger supercell is added in each. Unless it's noted otherwise, the r²SCAN and rev-vdW-DF2 values are VASP's, shifted by our DFT code's difference from it on single points in r²SCAN. The HSE06 value comes from the same code and supercells as its levels, with no dispersion forces. The rev-vdW-DF2 value comes from single points in VASP on r²SCAN's structures and spins, at each charge within 0.5 eV of the lowest in r²SCAN. HSE06's and rev-vdW-DF2's formation energies haven't been checked against measurements.", "r²SCAN+rVV10": {"program": "VASP, shifted towards our DFT code", "charge": 0, "energy_eV": 0.39}, "HSE06": {"program": "our DFT code", "charge": 0, "energy_eV": 0.37, "by_charge_with_fermi_level_at_valence_band_top_eV": {"0": 0.37}}, "rev-vdW-DF2": {"program": "VASP, shifted towards our DFT code", "charge": 0, "energy_eV": 0.4}, "agreement": {"on_the_sign": "they agree", "spread_eV": 0.03, "spread_as_percent_of_the_mean_size": 8}}, "explaining_quantities": {"about": "These are for the first supercell, and the charges that came out stable, except those whose energy is only an estimate. Each functional relaxes from the last one's structure, and stops once it's predicted to gain under 8 meV more (16 in r²SCAN, after its first step), so distances may be a few hundredths of an Å off its own minimum, or still the last one's. One k-point can split bonds that should be equal, by as much as 6% for a soft centre in a narrow gap, and so a splitting of that size doesn't show a real distortion. A guest's move off its site may be false too. Orbitals are Kohn–Sham ones at the supercell's one k-point, which misses the band edges, and count from that functional's own valence-band top with no correction for the cell's charge, so they aren't transition levels. The nearest atoms needn't all be bonded.", "host_band_edges_on_r²SCAN+rVV10's_structure_with_the_mean_potentials_aligned": {"r²SCAN+rVV10": {"valence_band_top_eV": 0.0, "conduction_band_bottom_eV": 0.74}, "HSE06": {"valence_band_top_eV": -0.17, "conduction_band_bottom_eV": 0.87}}, "host_static_permittivity_in_r²SCAN_principal_values": [13.6, 13.6, 13.6], "r²SCAN+rVV10": {"moments_and_shares": "within VASP's atomic spheres", "nearest_atoms_of_the_replaced_atom_Å": {"As": [2.48, 2.48, 2.48, 2.48]}, "by_charge": {"0": {"no_atom_moved_in_this_functional": true, "nearest_atoms_Å": {"As": [2.48, 2.48, 2.48, 2.48]}, "guest_off_its_site_Å": 0.01, "largest_move_of_a_host_atom_Å": 0.01, "the_cell's_moment_μB": 0, "highest_filled_orbital": {"eV": -0.46, "percent_on_the_guest": 1}, "lowest_empty_orbital": {"eV": 2.1, "percent_on_the_guest": 4}}}}, "HSE06": {"moments_and_shares": "Hirshfeld's and Voronoi's, in our DFT code", "nearest_atoms_of_the_replaced_atom_Å": {"As": [2.48, 2.48, 2.48, 2.48]}, "by_charge": {"0": {"no_atom_moved_in_this_functional": true, "nearest_atoms_Å": {"As": [2.48, 2.48, 2.48, 2.48]}, "guest_off_its_site_Å": 0.01, "largest_move_of_a_host_atom_Å": 0.01, "the_cell's_moment_μB": 0, "highest_filled_orbital": {"eV": -0.5, "percent_on_the_guest": 1}, "lowest_empty_orbital": {"eV": 2.46, "percent_on_the_guest": 2}}}}, "DD-RSH-CAM": {"moments_and_shares": "Hirshfeld's and Voronoi's, in our DFT code", "nearest_atoms_of_the_replaced_atom_Å": {"As": [2.48, 2.48, 2.48, 2.48]}, "by_charge": {"0": {"no_atom_moved_in_this_functional": true, "nearest_atoms_Å": {"As": [2.48, 2.48, 2.48, 2.48]}, "guest_off_its_site_Å": 0.01, "largest_move_of_a_host_atom_Å": 0.01, "the_cell's_moment_μB": 0, "highest_filled_orbital": {"eV": -0.49, "percent_on_the_guest": 1}, "lowest_empty_orbital": {"eV": 2.49, "percent_on_the_guest": 2}}}}}, "structure": {"host": {"relaxed_in": "r²SCAN+rVV10", "relaxed_by": "our DFT code", "cell": {"a": 5.973}, "sites": [["In", "3c", 0, 0.5, 0.5], ["Al", "1a", 0, 0, 0], ["As", "4e", 0.2392, 0.2392, 0.2392]], "starting_structure": "an ordered model of a disordered alloy, made by putting other elements into a structure from the Materials Project or the Crystallography Open Database and relaxing it with the learned potential PET-OMat"}, "defect_in_r²SCAN+rVV10": {"supercell_vectors_Å": [[-5.973, -5.973, 5.973], [-5.973, 5.973, 5.973], [-5.973, 0.0, -11.945]], "the_16_nearest_atoms_from_the_guest_by_charge_Å": {"0": [["As", -1.43, 1.43, -1.43], ["As", 1.44, -1.43, -1.43], ["As", -1.43, -1.43, 1.44], ["As", 1.43, 1.44, 1.43], ["In", 0.01, -2.98, -2.98], ["In", -2.98, -2.98, 0.0], ["In", -2.98, 2.99, 0.0], ["In", 0.01, -2.98, 2.99], ["In", -2.99, 0.01, 2.98], ["In", 2.99, 0.01, 2.98], ["In", 0.01, 2.99, -2.98], ["In", 2.99, 0.01, -2.99], ["In", 2.99, -2.98, 0.01], ["In", 2.99, 2.99, 0.0], ["In", 0.0, 2.99, 2.99], ["In", -2.99, 0.01, -2.99]]}}}, "notes": {"on all the methods": ["Charges from +2 to −2 were calculated, in a supercell of 48 atoms whose images lie 10.3 Å apart. There, at one mean-value k-point, away from Γ, VASP relaxed 22 defect structures with PBEsol, and then, with r²SCAN+rVV10, the best at each charge that the defect held. A relaxation stops, often at its first step in the second functional, once it is predicted to gain under 4 meV more in the first or 8 meV in the second (16 after its first step), and that gain is counted. One that runs out of steps may have up to 50 meV left. The size correction (after Kumagai and Oba) uses a static permittivity of 13.6. Of the structures in PBEsol, 4 began from random distortions, at a charge of 0. Where PBEsol left other forms near the best there, the lowest few were relaxed in r²SCAN+rVV10 too. Last, one in PBEsol began from the best structure of a nearby charge. That stage found no clearly lower state that is counted.", "At a charge of 0, it has 4 As at 2.48 Å, where Al had 4 As at 2.47 Å.", "An electron that might trap itself beside it wasn't sought.", "Only the nearest neighbours are listed, so longer bonds may be left out.", "Every value leaves out spin–orbit coupling, which in r²SCAN+rVV10 narrows the host's gap by 0.10 eV (14%).", "The host was relaxed with its symmetry kept. On a coarser k-mesh that both codes took, VASP's gap with the supercell's PAW files differs from our DFT code's in HSE06 by −0.013 eV (−1.3%), and in DD-RSH-CAM by −0.074 eV (−6.4%). The conduction-band bottom is set by our DFT code's gap, so depths below it from VASP's cells would change by as much against VASP's own.", "DD-RSH-CAM's share of exact exchange comes from the electronic permittivity in r²SCAN, and wasn't made self-consistent. Fitted to the screening in the random-phase approximation on r²SCAN's bands, its inverse range is 1.17 Å⁻¹.", "The search can still miss a lower structure. In 91 settled defects of a random sample, twelve further random starting structures at each charge that they held lowered the least energy at some Fermi level by over 0.1 eV in 11, in r²SCAN's first supercell. The median of those falls was 0.4 eV (17% of the gap), and the largest 1.9 eV. Counting unstable charges too, 27 of 424 states fell by over 0.1 eV. This record's values include no such further random structures.", "To scale any error here, 0.1 eV is 9.6% of this crystal's gap in HSE06. The tests and other runs of ours that the methods' notes cite mostly used earlier builds of the programs."], "on r²SCAN+rVV10": ["Aligned by the mean electrostatic potential, HSE06's valence-band top lies 0.17 eV below r²SCAN+rVV10's, and its conduction-band bottom 0.13 eV above r²SCAN+rVV10's, whose gap is 0.74 eV with the supercell's settings. Unless it is said below, a deep level stays put while those edges move, so its depth changes by that edge's shift.", "With r²SCAN+rVV10, VASP also relaxed the states that are stable or nearly so in a larger supercell, of 96 atoms whose images lie 14.6 Å apart, and corrected them likewise. That changed their energies by +0.01 eV at 0. In that cell they and the perfect crystal were last relaxed with four k-points in place of one, which by itself changed their energies by up to 0.01 eV. The results include those changes, while the structures are the first cell's. Any other charge takes the change of the nearest one that was repeated. Counting from the valence-band top, the first cell alone gave no level in the gap.", "The defect is neutral at every Fermi level, with no level in the gap.", "These energies put the crystal 8 meV per atom above its competing phases of other formulas, which is within the functional's error, so it is taken as level with them, which narrows the chemical potentials' range or fixes them.", "With the Fermi level at the valence-band top, the formation energy is 1.86 eV at a charge of +2 and 4.77 eV at −2. By these runs those charges are never stable, and in a larger cell the defect may not keep them.", "The chemical potentials rest on energies at 0 K in r²SCAN+rVV10, by our DFT code, of the elements, the host and any competing phases, each relaxed within its symmetry and searched for lower magnetic states in small cells. Those phases were picked from lists of known and predicted crystals by earlier calculations and learned potentials' estimates, so one may have been missed. Unmeasured cells that seem to be only the host with a little of the guest weren't counted.", "The formation energy depends only on the difference between the two chemical potentials, and other pairs may give the same."], "on HSE06": ["Our DFT code then relaxed the perfect cell and three of the defect's structures in HSE06, on the same lattice but without dispersion forces. The perfect cell's atoms hardly moved. The valence-band top and the gap of 1.04 eV are HSE06's by our DFT code for the crystal's own cell, whose atoms were relaxed likewise, but on a k-mesh and with its symmetry kept. That hardly changed the gap.", "At each structure's end our DFT code searched for a lower electronic state, with the net spin free. The atoms were held in that search, so it can miss a state that is lower only once they have moved. For the states that count it found none more than 0.03 eV lower.", "With r²SCAN+rVV10, VASP also relaxed the states that are stable or nearly so in a larger supercell, of 96 atoms whose images lie 14.6 Å apart, and corrected them likewise. That changed their energies by +0.01 eV at 0. In that cell they and the perfect crystal were last relaxed with four k-points in place of one, which by itself changed their energies by up to 0.01 eV. HSE06 wasn't run in that cell, and its energies at those charges are given the same changes. Any other charge takes the change of the nearest one that was repeated.", "The defect is neutral at every Fermi level, with no level found in the gap. No positive state was found to be stable in the gap. No negative state was found to be stable in the gap.", "Counting from the valence-band top, the study from r²SCAN+rVV10's energies, in the same gap, has no level in the gap.", "The defect's own relaxation in HSE06 gained 0.07 eV at +2, 0.00 eV at 0 and 0.01 eV at −2."], "on DD-RSH-CAM": ["Our DFT code then relaxed the perfect cell and three of the defect's structures in DD-RSH-CAM, on the same lattice but without dispersion forces. The perfect cell's atoms hardly moved. The valence-band top and the gap of 1.15 eV are DD-RSH-CAM's by our DFT code for the crystal's own cell, whose atoms were relaxed likewise, but on a k-mesh and with its symmetry kept. That hardly changed the gap. DD-RSH-CAM's share of exact exchange falls from 100% at short range to 9% at long range, which is the inverse of the crystal's electronic permittivity, and is half way between at 0.4 Å.", "At each structure's end our DFT code searched for a lower electronic state, with the net spin free. The atoms were held in that search, so it can miss a state that is lower only once they have moved. For the states that count it found none more than 0.03 eV lower.", "With r²SCAN+rVV10, VASP also relaxed the states that are stable or nearly so in a larger supercell, of 96 atoms whose images lie 14.6 Å apart, and corrected them likewise. That changed their energies by +0.01 eV at 0. In that cell they and the perfect crystal were last relaxed with four k-points in place of one, which by itself changed their energies by up to 0.01 eV. DD-RSH-CAM wasn't run in that cell, and its energies at those charges are given the same changes. Any other charge takes the change of the nearest one that was repeated.", "The defect is neutral at every Fermi level, with no level found in the gap. No positive state was found to be stable in the gap. No negative state was found to be stable in the gap.", "Counting from the valence-band top, the study from r²SCAN+rVV10's energies, in HSE06's gap of 1.0 eV, has no level in the gap.", "The defect's own relaxation in DD-RSH-CAM gained 0.02 eV at +2, 0.00 eV at 0 and 0.01 eV at −2."]}, "run_times": ["HSE06 single point, with a search for lower states, in our DFT code (48 atoms): 138 s on 8 vCPUs (AMD EPYC).", "HSE06 relaxation, with a search for lower states, in our DFT code, 4 runs (48 atoms): 60 to 419 s each on 8 vCPUs (AMD EPYC, Intel Xeon).", "HSE06 band edges of the host in our DFT code (8 atoms): 7 s on 16 vCPUs (AMD EPYC).", "HSE06 relaxation of the host's own cell in our DFT code (8 atoms): 22 s on 8 vCPUs (Intel Xeon).", "HSE06 band edges of the host in our DFT code (8 atoms): 18 s on 8 vCPUs (AMD EPYC).", "DD-RSH-CAM single point, with a search for lower states, in our DFT code (48 atoms): 179 s on 8 vCPUs (AMD EPYC).", "DD-RSH-CAM relaxation, with a search for lower states, in our DFT code, 4 runs (48 atoms): 82 to 317 s each on 8 vCPUs (AMD EPYC, Intel Xeon).", "DD-RSH-CAM band edges of the host in our DFT code (8 atoms): 8 s on 16 vCPUs (AMD EPYC).", "DD-RSH-CAM relaxation of the host's own cell in our DFT code (8 atoms): 57 s on 8 vCPUs (Intel Xeon).", "DD-RSH-CAM band edges of the host in our DFT code (8 atoms): 63 s on 8 vCPUs (Intel Xeon).", "HSE06 single point of a reference in our DFT code, 2 runs (1 to 4 atoms): 11 to 23 s each on 8 vCPUs (AMD EPYC).", "r²SCAN+rVV10 single point, with a search for lower states, in our DFT code, 2 runs (48 atoms): 31 to 37 s each on 8 vCPUs (AMD EPYC).", "r²SCAN+rVV10 single point of a reference in our DFT code, 2 runs (1 to 4 atoms): 3 to 4 s each on 8 vCPUs (AMD EPYC)."]}